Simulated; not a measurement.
{"formula": "Cu3AsSe4", "space_group": "Pmn2_1", "property": "plasma frequency and Fermi velocity", "method": {"name": "r²SCAN", "program": "The DFT code and BoltzTraP2 26.3.1", "known_error": "In our tests on 28 metals, its plasma frequencies missed the measured ones by 13% in the median and were mostly too high, most of all in the magnets Fe and FeSn, at 1.7 and 2.6 times the measured."}, "notes": ["BoltzTraP2 interpolated the bands from 288 irreducible k-points. The sums over the Fermi surface are at 300 K, without spin–orbit coupling. The plasma frequency is Drude's, unscreened. All electrons are taken to have one mean free path λ, which isn't calculated. Correlations that make electrons heavier are left out.", "The remaining notes are on the crystal's structure and ground state.", "r²SCAN puts Cu's and Ag's filled d levels too high, so such a compound's gap is typically 0.6 to 1.1 eV too narrow, and can close."], "caution": "Some of these results are doubtful; see the notes after them.", "values": {"plasma_frequency_eV": 0.91, "rms_fermi_velocity_1e5_m_per_s": 2.07, "resistivity_times_mean_free_path_1e-16_ohm_m2": 131, "lowest_plasma_frequency_eV": 0.8, "highest_plasma_frequency_eV": 1.06, "resistivity_times_mean_free_path_along_best_axis_1e-16_ohm_m2": 102, "resistivity_times_mean_free_path_along_worst_axis_1e-16_ohm_m2": 161}, "structure": {"cell": {"a": 7.813, "b": 6.764, "c": 6.46}, "sites": [["Cu", "2a", 0, 0.1611, 0], ["Cu", "4b", 0.2488, 0.3274, 0.493], ["As", "2a", 0, 0.8319, 0.4982], ["Se", "2a", 0, 0.1662, 0.6277], ["Se", "2a", 0, 0.8267, 0.1218], ["Se", "4b", 0.2468, 0.3404, 0.1235]], "relaxed_in": "r²SCAN", "starting_structure": "a calculated one from the Open Quantum Materials Database"}, "ground_state": {"method": "r²SCAN", "program": "dft", "energy_above_hull_meV_per_atom": 8, "magnetic_order": "none"}, "notes_on_the_results": {"notes": ["The plasma frequency is 1.06 eV along a, 0.86 along c and 0.80 along b, with a root mean square of 0.91. On their own k-mesh, these sums have 0.16 states per eV and atom at the Fermi level.", "The resistivity times λ is 102 × 10⁻¹⁶ Ω m² along a, 147 along c and 161 along b, with a harmonic mean of 131.", "In this method it has few carriers, whose number rests on a slight overlap of the bands, so these figures are only rough.", "The remaining notes are on the crystal's structure and ground state.", "The crystal lies 8 meV per atom above another structure of this formula, one from the Materials Project in space group I-42m."]}, "run_times": {"this_property": ["r²SCAN single point with band energies, 5 runs (16 atoms, 150 k-points): from 25 s (bands at 50 k-points) to 1.8 min (bands at 288 k-points) on 16 vCPUs, summing to 5.9 min.", "BoltzTraP2, band interpolation and Boltzmann transport, 3 runs (16 atoms, 6 bands): from 2 s (50 irreducible k-points) to 3 s (288 irreducible k-points) on 4 vCPUs (AMD EPYC), summing to 8 s.", "Together these used 95 vCPU-minutes."]}}